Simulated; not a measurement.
{"defect": "interstitial O", "place": "6.4 Å into the In₀.₅Ga₀.₅As from interface 2, the lower (110) face of In₀.₅Ga₀.₅As under Al₂O₃", "stack": "Al₂O₃ on In₀.₅Ga₀.₅As(110)", "series": ["interstitial O in a stack of Al₂O₃ on In₀.₅Ga₀.₅As(110), by its depth at interface 1, the upper (110) face of In₀.₅Ga₀.₅As under Al₂O₃"], "model": "The clean cell has 262 atoms and is 11.8 × 12.5 Å in the plane. It repeats 18 Å of In₀.₅Ga₀.₅As and 12 Å of amorphous Al₂O₃, with no vacuum. The cell is a periodic stack of 18 Å of In₀.₅Ga₀.₅As(110), at its own r²SCAN lattice in the plane, and 12 Å of amorphous Al₂O₃, of about 3.2 g/cm³. The alloy is ordered, with In and Ga in alternate (110) planes, and Ga in the outer ones. The channel's two faces have 8 Ga–O, 4 As–Al, 2 Ga–H and 2 As–H bonds. The film has just enough oxygen to close every shell. The learned potentials NEP89 and PET-MAD melted the film and cooled it over about 110 ps, with restraints that kept the faces' chosen bonds, the layers and a small dipole, and kept it from crystallising. It was chosen from several such quenches for a clean gap and a weak field in the channel, in r²SCAN. r²SCAN made and undid 12 defects in it, to let it settle, and relaxed its atoms and its period. A real interface has many local structures, and this is only one model. Its faces' As was allowed to bond to the film's metal but not to O, which sets a large dipole. Six As and two Ga atoms there are threefold. In HSE06 the film's bands, and probably its defects' levels with them, lie 1.5 eV lower against the channel than on a cation-terminated (001) face, and the barrier for electrons is 1.2 eV in place of 2.8. Measured barriers are nearer the latter.", "method": "Plane-wave PAW DFT in our DFT code, with waves that fade out about a cutoff of 510 eV and end at 561, the one k-point (¼, ¼, ¼) and 0.01 eV of Gaussian smearing. The meta-GGA r²SCAN and the screened hybrid HSE06 each relaxed all the atoms, at a fixed lattice. The learned potential PET-MAD, which knows no charge, relaxed 78 starts near this site and proposed 32 forms. Rough neutral single points, and then the relaxed states' orbitals, suggested which charges could be stable with the Fermi level between about -0.2 and 1.2 eV on HSE06's scale below. No charge past ±4 was tried, nor past ±2 in a cell that differs from the clean one only by an O atom or an added H. r²SCAN relaxed the likeliest forms, and some that were built by rule, with the charge +2, +1 or 0. In each charge that it held, it also relaxed any new form among the lowest two that another learned potential found from those forms and 32 or more distortions. That search had two rounds, whose starts and forms are counted together, repeats included. The second had more and other distortions, and handed up to twice as many forms to r²SCAN. HSE06 relaxed the lowest of them and further starts, with the charge +1 or 0. Each charge's lowest state was then solved again, in every functional, with a free spin and a search for lower electronic states. A charge counts only if it stays at the defect. Its periodic images are removed by this study's own solution of Komsa and Pasquarello's model, with a Gaussian charge and a fitted dipole between layers of calculated permittivity, lined up at the far atoms. As a check, HSE06 relaxed each state again in a cell of twice the area, without that search. A layer's band edges are calculated apart, in the same functional on a k-mesh, and lined up by the potential at its inner atoms. They are the bulk material's, and lack a thin layer's confinement, though a monolayer's are those of the lone sheet. A crystal's have r²SCAN's shift from spin–orbit coupling, which nothing else has, and a glass's lie in the tails of its bands. No energy has vibrations or temperature.", "known_errors": "Against 10 measured levels of dangling bonds at Si and SiC under SiO₂, HSE06 was 0.58 eV off on average (28% of the gap). That failed our check, as it did no better between like cases than predicting no change. On Si its +1/0 levels were on average 0.31 eV too low (28%), and its 0/−1 levels 0.13 eV too high (12%). On SiC those of a C adatom over a second-layer C, which may not be the measured centre, were 2.01 eV too high (62%). Against 46 measured levels of main-group defects in bulk crystals, placed in the middle of such stacks' channels, HSE06 gave a value for 43, and was 0.13 eV off on average (7% of the gap). That missed our marks, but beat predicting no change between like cases. Against 24 measured levels of transition metals placed likewise, HSE06 was 0.18 eV off on average (13% of the gap). That passed our check. Against 9 measured levels in insulators, which are less surely assigned, HSE06 gave a value for 7, and was 0.54 eV off on average (8% of the insulator's calculated gap), mostly too low. That missed our marks, but beat predicting no change between like cases. Against 36 measured valence offsets at insulators, HSE06 was 0.73 eV off on average (36% of their size), mostly too low. That missed our marks, but beat predicting no change between like cases. HSE06's isotropic hyperfine couplings were a median of 22% from 9 measured ones. That missed our marks, but beat predicting no change between like cases. This stack's HSE06 barrier for holes from In₀.₅Ga₀.₅As into amorphous Al₂O₃, as a mean over its interfaces, is 1.04 eV (39%) over one laboratory's measurement. This stack's HSE06 barrier for electrons from the valence edge of In₀.₅Ga₀.₅As into amorphous Al₂O₃, as a mean over its interfaces, is 1.63 eV (48%) under the median of 2 laboratories' measurements. A 4×4 k-mesh moved r²SCAN's formation energies of seven defects by up to 0.03 eV (about 1%) in a stack on Si that is 12 Å wide, and a Si vacancy's by 0.18 eV (about 5%) in one of 11 Å. The search for forms had one round unless the method says two, and it can miss a lower one, above all in a glass. After one round, a harder search put some charge over 0.1 eV lower in r²SCAN in 18 of 70 random defects, by 0.55 eV on average (19% of those formation energies) and up to 1.3. After two, a third round did so in 8 of 50 others, by 0.47 eV on average (23% of those formation energies) and up to 1.0. A state with fewer than two unpaired electrons had our DFT code's light search for lower electronic states, and its standard one lowered none of 180 such states. In 139 defects, VASP's r²SCAN levels on the same structures differed by 0.02 eV on average (0.8% of the first layer's HSE06 gap).", "notes": ["None of the other charges that were tried gave HSE06 a deep level in that range. This cell can't show a shallow level."], "conventions": "Edges, levels and orbitals count from each functional's own valence edge of In₀.₅Ga₀.₅As, where that layer comes nearest to the defect. A formation energy has the Fermi level there, and exchanges atoms with O₂ molecules. Atoms keep their numbers in the clean stack. The near atoms' places count from the defect's centre, with z across the layers. Each is at its periodic image nearest that, so a bond may cross the cell's edge. An IAO charge is an atom's charge in our DFT code's intrinsic atomic orbitals.", "band_edges_eV": {"HSE06": {"In₀.₅Ga₀.₅As": {"valence": 0.0, "conduction": 0.52}, "amorphous Al₂O₃": {"valence": -3.34, "conduction": 2.1}}, "HISS": {"In₀.₅Ga₀.₅As": {"valence": 0.0, "conduction": 0.84}, "amorphous Al₂O₃": {"valence": -3.9, "conduction": 2.61}}, "TASK": {"In₀.₅Ga₀.₅As": {"valence": 0.0, "conduction": 0.83}, "amorphous Al₂O₃": {"valence": -2.93, "conduction": 3.19}}, "r²SCAN": {"In₀.₅Ga₀.₅As": {"valence": 0.0, "conduction": 0.19}, "amorphous Al₂O₃": {"valence": -2.7, "conduction": 1.67}}, "G₀W₀ from HSE06, in the bulk crystal, on HSE06's scale, with no like correction to the defect's levels": {"known_error": "G₀W₀'s edges aren't shown to be better than the hybrids'. It has no vertex terms or vibrations, its gap of Si is 1.41 eV, or 26% over the 1.12 measured at room temperature, and a start from r²SCAN made seven crystals' gaps 6 to 15% narrower.", "In₀.₅Ga₀.₅As": {"valence": -0.53, "conduction": 0.14}}}, "lowest held charges as the Fermi level rises through the gap of In₀.₅Ga₀.₅As": {"HSE06": ["0"], "HISS": ["0"], "TASK": ["0"], "r²SCAN": ["0"]}, "charge_states": [{"charge": "0", "formation_energy_eV": {"HSE06": -0.97, "HISS": -1.07, "r²SCAN": -1.16}, "in_HSE06": {"net_spin_moment_mu_B": 0, "atoms": [{"atom": "O263", "bonds_angstrom": {"As39": 1.75, "Ga28": 1.81}, "bond_angles_degrees": [144.2], "iao_charge": -0.82}, {"atom": "Ga28", "bonds_angstrom": {"O263": 1.81, "As29": 2.464, "As14": 2.477, "As25": 2.487}, "bond_angles_degrees": [91.4, 103.3, 109.7, 111.3, 119.5, 120.8], "iao_charge": 0.39, "iao_charge_in_the_clean_stack": 0.1}, {"atom": "As39", "bonds_angstrom": {"O263": 1.75, "Ga50": 2.454, "In43": 2.613, "In46": 2.621}, "bond_angles_degrees": [90.5, 100.5, 110.5, 116.5, 117.0, 119.2], "iao_charge": 0.4, "iao_charge_in_the_clean_stack": -0.17}], "new_bonds_angstrom": {"Ga28–O263": 1.81, "As39–O263": 1.75}, "broken_bonds_angstrom": {"Ga28–As39": 3.39}, "largest_move_of_a_host_atom_angstrom": {"within 5 Å": 0.51, "beyond": 0.2}, "included_correction_for_periodic_images_eV": 0.0, "near_atoms_angstrom": {"O263": [0.0, 0.0, 0.0], "As39": [1.31, -0.31, 1.12], "Ga28": [-0.58, -0.28, -1.69], "Ga50": [-0.27, -0.33, 3.0], "As29": [-1.85, 1.83, -1.67], "As25": [-1.75, -2.47, -1.54], "In43": [2.79, 1.81, 0.72], "As49": [-1.67, 1.71, 2.7], "In37": [-3.24, 1.72, 0.56], "As14": [1.05, -0.25, -3.56], "In46": [2.7, -2.49, 0.72], "As38": [1.05, 3.76, 0.63], "As51": [-1.65, -2.39, 2.71], "Ga27": [-0.31, 3.77, -1.46], "In40": [-3.24, -2.38, 0.61], "Ga53": [-0.32, 3.8, 2.7], "As41": [1.05, -4.51, 0.62]}}, "change of HSE06's formation energy in a cell of twice the area, eV": 0.0, "higher_forms_without_the_electronic_search": {"r²SCAN": [{"eV_higher": 0.07, "net_spin_moment_mu_B": 0, "new_bonds_angstrom": {"As49–O263": 1.77, "Ga50–O263": 1.82}, "broken_bonds_angstrom": {"As49–Ga50": 3.35}}, {"eV_higher": 0.41, "net_spin_moment_mu_B": 0, "new_bonds_angstrom": {"In37–O263": 2.04, "As49–O263": 1.74}, "broken_bonds_angstrom": {"In37–As49": 3.52}}]}}], "to_add_to_HSE06's_formation_energies_eV": {"with O from amorphous Al₂O₃ that is in equilibrium with the element Al": 5.0}, "charges_tried_and_not_held": {"HSE06": {"+1": "the charge or a change of bonds went elsewhere in the stack"}, "r²SCAN": {"+2": "a hole lay in the stack's own filled states, wholly or in part", "+1": "the charge or a change of bonds went elsewhere in the stack"}}, "agreement_of_the_functionals": {"formation_energies_of_one_sign": "1 of 1"}, "run_times": ["r²SCAN relaxation in our DFT code (262 atoms): 150 s on 16 vCPUs (AMD EPYC).", "search of the defect's forms with the learned potential PET-MAD, 2 runs (263 atoms): 336 to 435 s each on 16 vCPUs (AMD EPYC).", "r²SCAN single point with a search for lower states in our DFT code (262 atoms): 126 s on 32 vCPUs (AMD EPYC).", "r²SCAN rough single points on the proposed forms in our DFT code, 5 runs (263 atoms): 255 to 299 s each on 16 vCPUs (AMD EPYC 9755, Intel Xeon 6975P-C, Intel Xeon Platinum 8488C).", "r²SCAN relaxation in our DFT code, 13 runs (262 to 263 atoms): 14 to 41 s each on one H100.", "relaxations with a learned potential, and not DFT, 2 runs (263 atoms): 9 to 11 s each on one shared H100.", "r²SCAN single point with a search for lower states in our DFT code (263 atoms): 17 s on one H100.", "HSE06 relaxation in our DFT code, 2 runs (262 to 524 atoms): 30 to 64 s each on one H200.", "HSE06 single point with a search for lower states in our DFT code (262 atoms): 59 s on one H200.", "HSE06 relaxation in our DFT code, 3 runs (263 to 525 atoms): 23 to 72 s each on one H100.", "HSE06 single point with a search for lower states in our DFT code (263 atoms): 61 s on one H100.", "HISS single point with a search for lower states in our DFT code, 2 runs (262 to 263 atoms): 85 to 86 s each on one H100.", "TASK single point with a search for lower states in our DFT code (263 atoms): 16 s on one H100.", "TASK single point with a search for lower states in our DFT code (262 atoms): 118 s on 32 vCPUs (AMD EPYC)."]}